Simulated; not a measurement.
{"material": "amorphous SiO₂/largely crystalline HfO₂ with an oxide layer of 75% W and 25% Na", "family": "dipole layers between amorphous silica and largely crystalline hafnia", "design": {"dopant": "W", "codopant": "Na", "share": 25}, "added_cations_1e14_per_cm2": {"Na": 1.81, "W": 5.44}, "method": "Learned potentials made this structure. NEP89 quenched the two films, and PET-MAD relaxed them, and then, with every mass set to 25 u, melted the middle of the stack at 5000 K, held it at 3200 K for 4.5 ps, cooled it to 1400 K in 9 ps and then to 100 K, and relaxed it. r²SCAN at 500 eV (PAW, Γ point, dipole correction) then relaxed it for up to 12 steps, towards 0.12 eV/Å. Atoms tagged 0 stayed where the potentials put them, and those tagged 2 moved as one body. The undoped stacks' and crystalline oxides' values were calculated beforehand in the DFT code, with the same PAW files. A threshold shift is the vacuum step of a blank, which is the same stack with a layer of HfO₂, less this stack's.", "check_against_measurements": "This method missed its check: for six elements, differences between mean shifts were 0.32 V off, where 0.25 was allowed and predicting no change gives 0.44. That supports a large change's direction, and not its size. The other quantities are unchecked. No measured shift was compared for Na. No measured shift was compared for W.", "limits": "There is no silicon channel, gate metal or fixed charge, and the layer was put at the interface by hand. The potentials have no explicit long-range electrostatics. PET-MAD's energies favour large dipoles more than r²SCAN's do, so it probably exaggerates differences between layers. The slab's free faces can set its gap. The melt's height is fixed by an assumed volume for each oxide, which the added thickness mostly repeats.", "note": "This is one small glass. Its step scatters from glass to glass by 0.6 to 1.2 V, depending on the layer, so only the mean of many is a prediction. A state's shares are as the DFT code divides it among the atoms, and another division would give other shares.", "zero_of_the_shifts": "The blank only adds HfO₂ to HfO₂, which should shift nothing, yet its vacuum step lies 0.26 ± 0.05 V from that of the stack with no layer, for an unknown cause. So the zero of these shifts is unsure by about that much, and those from the blank were mostly more negative than the measured ones.", "threshold_shift_of_all_cells_V": {"mean": -0.614, "standard_error": 0.08, "cells": 126, "mean_from_the_stack_with_no_layer": -0.355}, "r2SCAN": {"vacuum_step_hafnia_less_silica_eV": -2.67, "slab_gap_eV": 1.283, "highest_filled_state_shares": {"O": 0.94, "Si": 0.05, "Hf": 0.0, "W": 0.0, "Na": 0.01}, "lowest_empty_state_shares": {"O": 0.37, "Si": 0.0, "Hf": 0.03, "W": 0.59, "Na": 0.0}, "threshold_shift_V": 1.025, "largest_force_left_eV_per_angstrom": 0.083, "dopants": {"Na": {"effective_coordination_number": 3.3, "oxygen_bond_angstrom": 2.387, "share_of_its_oxygens_on_Si": 0.25, "share_of_its_oxygens_on_Hf": 0.12}, "W": {"effective_coordination_number": 4.21, "oxygen_bond_angstrom": 1.816, "share_of_its_oxygens_on_Si": 0.08, "share_of_its_oxygens_on_Hf": 0.5}}, "Si_O_Si_bridges": 46, "oxygens_on_one_Si": 4, "O_O_bonds": 0}, "structure_from_the_learned_potentials": {"cell_angstrom": [10.5, 10.5, 30.0], "elements": "O Si Si O O Si Si O O Si O O Si O O O O O Si O O O O O O O O O Si O O Si O O O Si Si O O O Si O O O Si O O Si O O Si Si Si O Si O O O O Si O O Si Si Si O Si Si O O O O O O Hf O Hf Hf O O O O Hf Hf O Hf O O O O O O Hf Hf O O Hf Hf O O Hf O O Hf Hf O O O O Hf Hf O O Hf O O Hf O O O O O Hf O O Hf O Hf O Hf O O O O Hf O O O Hf O O O O Hf O W W Na O Na O O O O O W O O O W W O O O O O O O O O W", "tags": "011101000001011010001111010101010000000011110111101000111001010111011001112211222121221112221211221122122221111211211122121212111222221211221121111111111111111111111111111", "positions_angstrom": [[0.079, 10.281, 7.629], [7.821, 3.028, 11.397], [6.877, 5.74, 10.664], [0.669, 3.434, 9.727], [1.404, 2.57, 7.425], [6.549, 3.392, 8.992], [5.028, 10.358, 6.993], [2.867, 2.865, 5.315], [10.083, 4.404, 7.649], [9.795, 4.608, 6.037], [2.537, 8.238, 8.397], [7.82, 2.799, 9.792], [1.362, 2.436, 5.804], [8.995, 8.645, 11.913], [4.658, 0.446, 10.99], [9.0, 10.304, 5.47], [7.836, 6.976, 10.302], [5.268, 10.115, 8.572], [1.043, 3.939, 8.225], [8.203, 4.44, 5.686], [8.681, 9.22, 9.25], [5.566, 6.298, 11.437], [1.323, 1.95, 11.699], [0.738, 8.929, 10.172], [4.459, 1.349, 6.69], [7.502, 9.382, 20.148], [0.972, 0.906, 5.413], [4.395, 8.338, 10.301], [0.024, 10.211, 5.992], [1.802, 4.538, 11.836], [4.045, 9.175, 6.46], [5.067, 2.012, 11.18], [6.815, 3.069, 7.469], [0.403, 8.743, 5.47], [2.076, 5.134, 7.83], [9.358, 0.05, 8.681], [3.682, 5.298, 8.052], [0.218, 3.483, 5.277], [10.279, 6.094, 5.587], [7.656, 1.917, 5.35], [4.18, 6.8, 10.758], [0.322, 6.645, 12.408], [7.516, 4.607, 11.641], [3.847, 2.744, 11.96], [0.621, 7.326, 6.21], [3.886, 5.653, 9.626], [6.519, 2.189, 11.966], [5.259, 9.686, 10.134], [6.699, 9.372, 10.8], [2.228, 7.192, 6.0], [9.584, 7.528, 12.927], [4.264, 2.882, 6.161], [7.805, 0.562, 6.215], [8.265, 0.832, 7.76], [0.046, 2.273, 10.688], [5.255, 2.689, 9.705], [6.51, 4.996, 9.26], [6.435, 10.212, 6.211], [4.238, 3.925, 7.418], [1.517, 6.095, 11.478], [4.31, 6.599, 7.298], [1.152, 6.362, 9.937], [3.308, 7.849, 7.009], [2.308, 3.103, 12.354], [1.098, 7.835, 9.118], [9.976, 1.014, 9.859], [7.058, 3.302, 5.898], [8.082, 8.556, 10.576], [2.943, 6.837, 11.799], [5.545, 3.432, 5.282], [0.199, 7.421, 7.795], [9.361, 2.694, 11.764], [5.387, 7.574, 16.81], [6.864, 7.119, 20.963], [4.176, 3.741, 23.197], [0.294, 3.744, 24.672], [5.616, 8.868, 20.608], [0.723, 8.744, 20.613], [5.591, 5.496, 22.715], [3.062, 5.491, 22.909], [2.736, 0.24, 24.72], [3.75, 5.296, 16.134], [6.839, 1.99, 24.298], [0.414, 5.496, 20.567], [8.313, 5.492, 22.91], [6.84, 8.99, 24.298], [0.002, 9.836, 16.436], [9.973, 0.257, 21.035], [2.657, 2.985, 17.172], [7.985, 7.24, 24.722], [5.545, 3.744, 24.67], [5.588, 1.994, 22.712], [2.965, 3.56, 19.269], [1.591, 8.989, 24.299], [9.816, 1.922, 19.005], [9.67, 7.222, 21.132], [1.59, 5.49, 24.3], [4.177, 7.241, 23.199], [7.466, 8.796, 15.392], [9.232, 5.537, 19.242], [1.59, 1.99, 24.298], [0.294, 0.244, 24.671], [8.311, 6.478, 13.195], [9.427, 3.741, 23.198], [9.426, 7.243, 23.198], [0.294, 7.246, 24.674], [0.34, 1.995, 22.714], [7.804, 3.707, 14.374], [8.856, 5.951, 15.844], [9.34, 8.216, 16.214], [5.475, 5.642, 20.508], [3.063, 8.99, 22.91], [4.545, 2.89, 15.215], [8.461, 3.512, 19.276], [7.986, 0.24, 24.72], [1.656, 3.847, 20.822], [8.718, 0.138, 19.16], [4.324, 3.797, 21.0], [2.735, 7.238, 24.722], [3.062, 1.993, 22.909], [4.735, 0.284, 20.974], [8.312, 8.992, 22.91], [3.538, 0.244, 18.932], [2.736, 3.74, 24.723], [7.932, 8.004, 17.69], [9.426, 0.242, 23.197], [2.317, 9.666, 19.998], [5.703, 2.2, 20.59], [2.118, 1.713, 19.544], [4.175, 0.242, 23.197], [5.544, 0.245, 24.67], [0.341, 5.496, 22.715], [8.312, 1.992, 22.908], [5.544, 7.244, 24.673], [8.275, 7.392, 19.558], [0.34, 8.994, 22.714], [7.421, 1.686, 19.741], [9.883, 8.92, 19.133], [6.841, 5.49, 24.299], [5.591, 8.994, 22.715], [4.356, 7.287, 21.042], [9.59, 3.619, 20.991], [7.986, 3.74, 24.722], [0.499, 2.038, 20.636], [9.98, 8.158, 14.328], [3.072, 3.681, 15.596], [10.493, 5.117, 17.193], [1.582, 10.014, 11.882], [5.356, 10.382, 15.968], [6.564, 2.071, 15.692], [6.386, 6.287, 18.748], [0.085, 6.93, 17.254], [1.905, 0.034, 14.237], [6.083, 5.871, 15.102], [9.183, 3.843, 17.348], [7.703, 5.424, 14.576], [2.202, 3.203, 13.987], [1.009, 4.639, 15.858], [1.154, 4.706, 18.565], [6.38, 9.255, 16.773], [5.354, 5.739, 17.229], [6.37, 4.32, 17.07], [2.258, 8.157, 15.672], [7.562, 0.055, 17.495], [1.596, 6.985, 20.335], [4.208, 5.194, 18.697], [2.781, 0.085, 17.099], [5.153, 9.443, 18.677], [6.786, 4.028, 20.313], [4.541, 2.125, 18.976], [1.756, 9.788, 15.806]]}, "structure_after_r2SCAN": {"cell_angstrom": [10.5, 10.5, 30.0], "elements": "O Si Si O O Si Si O O Si O O Si O O O O O Si O O O O O O O O O Si O O Si O O O Si Si O O O Si O O O Si O O Si O O Si Si Si O Si O O O O Si O O Si Si Si O Si Si O O O O O O Hf O Hf Hf O O O O Hf Hf O Hf O O O O O O Hf Hf O O Hf Hf O O Hf O O Hf Hf O O O O Hf Hf O O Hf O O Hf O O O O O Hf O O Hf O Hf O Hf O O O O Hf O O O Hf O O O O Hf O W W Na O Na O O O O O W O O O W W O O O O O O O O O W", "tags": "011101000001011010001111010101010000000011110111101000111001010111011001112211222121221112221211221122122221111211211122121212111222221211221121111111111111111111111111111", "positions_angstrom": [[0.079, 10.281, 7.629], [7.857, 3.011, 11.39], [6.907, 5.721, 10.661], [0.682, 3.424, 9.729], [1.404, 2.57, 7.425], [6.573, 3.381, 8.99], [5.028, 10.358, 6.993], [2.867, 2.865, 5.315], [10.083, 4.404, 7.649], [9.795, 4.608, 6.037], [2.537, 8.238, 8.397], [7.853, 2.801, 9.787], [1.362, 2.436, 5.804], [9.011, 8.636, 11.902], [4.687, 0.414, 11.002], [9.0, 10.304, 5.47], [7.876, 6.95, 10.304], [5.268, 10.115, 8.572], [1.043, 3.939, 8.225], [8.203, 4.44, 5.686], [8.698, 9.207, 9.238], [5.599, 6.28, 11.438], [1.361, 1.936, 11.693], [0.751, 8.898, 10.19], [4.459, 1.349, 6.69], [7.621, 9.399, 20.084], [0.972, 0.906, 5.413], [4.415, 8.316, 10.291], [0.024, 10.211, 5.992], [1.857, 4.517, 11.832], [4.045, 9.175, 6.46], [5.111, 1.978, 11.168], [6.815, 3.069, 7.469], [0.403, 8.743, 5.47], [2.076, 5.134, 7.83], [9.358, 0.05, 8.681], [3.682, 5.298, 8.052], [0.218, 3.483, 5.277], [10.279, 6.094, 5.587], [7.656, 1.917, 5.35], [4.214, 6.78, 10.755], [0.36, 6.602, 12.388], [7.539, 4.588, 11.651], [3.896, 2.723, 11.942], [0.621, 7.326, 6.21], [3.905, 5.635, 9.629], [6.56, 2.159, 11.958], [5.278, 9.663, 10.122], [6.719, 9.343, 10.782], [2.228, 7.192, 6.0], [9.646, 7.523, 12.883], [4.264, 2.882, 6.161], [7.805, 0.562, 6.215], [8.265, 0.832, 7.76], [0.074, 2.258, 10.686], [5.291, 2.654, 9.698], [6.529, 4.982, 9.264], [6.435, 10.212, 6.211], [4.238, 3.925, 7.418], [1.566, 6.072, 11.461], [4.31, 6.599, 7.298], [1.192, 6.344, 9.927], [3.308, 7.849, 7.009], [2.36, 3.08, 12.337], [1.106, 7.822, 9.117], [9.984, 0.999, 9.87], [7.058, 3.302, 5.898], [8.105, 8.535, 10.561], [2.984, 6.815, 11.806], [5.545, 3.432, 5.282], [0.199, 7.421, 7.795], [9.394, 2.683, 11.768], [5.522, 7.596, 16.754], [6.987, 7.145, 20.908], [4.308, 3.77, 23.136], [0.426, 3.773, 24.611], [5.737, 8.895, 20.544], [0.834, 8.781, 20.546], [5.724, 5.525, 22.653], [3.194, 5.52, 22.848], [2.868, 0.268, 24.659], [3.895, 5.287, 16.08], [6.972, 2.019, 24.237], [0.543, 5.531, 20.498], [8.445, 5.52, 22.848], [6.973, 9.018, 24.237], [0.124, 9.878, 16.357], [10.086, 0.283, 20.977], [2.763, 3.006, 17.142], [8.117, 7.268, 24.66], [5.677, 3.773, 24.608], [5.721, 2.023, 22.651], [3.088, 3.59, 19.217], [1.723, 9.017, 24.238], [9.938, 1.935, 18.944], [9.783, 7.252, 21.068], [1.722, 5.519, 24.239], [4.309, 7.27, 23.138], [7.595, 8.845, 15.34], [9.369, 5.572, 19.156], [1.722, 2.019, 24.236], [0.427, 0.272, 24.61], [8.383, 6.468, 13.183], [9.56, 3.77, 23.136], [9.559, 7.271, 23.137], [0.426, 7.274, 24.613], [0.472, 2.023, 22.653], [7.949, 3.696, 14.365], [8.974, 5.955, 15.825], [9.48, 8.251, 16.162], [5.6, 5.667, 20.44], [3.195, 9.019, 22.848], [4.684, 2.86, 15.234], [8.581, 3.532, 19.196], [8.118, 0.268, 24.659], [1.772, 3.878, 20.768], [8.829, 0.157, 19.085], [4.448, 3.827, 20.946], [2.867, 7.266, 24.661], [3.194, 2.021, 22.847], [4.854, 0.312, 20.922], [8.444, 9.02, 22.848], [3.655, 0.279, 18.876], [2.868, 3.769, 24.662], [8.053, 8.073, 17.638], [9.558, 0.27, 23.135], [2.42, 9.718, 19.953], [5.83, 2.233, 20.525], [2.245, 1.751, 19.498], [4.308, 0.27, 23.136], [5.676, 0.274, 24.609], [0.474, 5.524, 22.654], [8.445, 2.021, 22.847], [5.676, 7.273, 24.612], [8.386, 7.413, 19.495], [0.473, 9.023, 22.652], [7.557, 1.712, 19.71], [10.009, 8.956, 19.058], [6.973, 5.519, 24.238], [5.723, 9.023, 22.654], [4.482, 7.312, 20.981], [9.705, 3.654, 20.923], [8.118, 3.769, 24.661], [0.61, 2.069, 20.569], [10.07, 8.157, 14.279], [3.21, 3.669, 15.561], [10.624, 5.16, 17.138], [1.765, 10.01, 11.802], [5.437, 10.36, 15.882], [6.745, 2.011, 15.601], [6.508, 6.34, 18.693], [0.217, 6.978, 17.194], [2.051, 0.077, 14.176], [6.198, 5.867, 15.108], [9.345, 3.85, 17.295], [7.819, 5.408, 14.564], [2.313, 3.174, 13.977], [1.153, 4.684, 15.817], [1.288, 4.757, 18.517], [6.492, 9.282, 16.708], [5.501, 5.755, 17.158], [6.547, 4.348, 17.087], [2.387, 8.21, 15.607], [7.642, 0.119, 17.438], [1.712, 7.026, 20.279], [4.349, 5.205, 18.629], [2.902, 0.139, 17.046], [5.264, 9.479, 18.621], [6.902, 4.056, 20.226], [4.671, 2.147, 18.922], [1.886, 9.837, 15.744]]}, "run_times": ["melt and quench of 2 cells with the learned potential PET-MAD, 64 runs (171 atoms): 2,325 to 6,696 s each on 4 vCPUs (AMD EPYC, Intel Xeon).", "r²SCAN relaxation, 127 runs (171 atoms): 141 to 1,203 s each on 16 vCPUs (AMD EPYC, Intel Xeon).", "HSE06 single point, 4 runs (171 atoms): 728 to 1,085 s each on 16 vCPUs (AMD EPYC, Intel Xeon)."]}